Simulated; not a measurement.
{"material": "Sc₅Pb₃ on 4H-SiC(000-1)", "family": "contacts to silicon carbide", "design": {"semiconductor": "4H-SiC", "face": "(000-1)", "contact": "Sc5Pb3"}, "name": "Sc₅Pb₃ on 4H-SiC(000-1)", "semiconductor": "4H-SiC", "semiconductor_face": "(000-1)", "contact": "Sc5Pb3", "contact_structure": "relaxed from COD 2310215", "contact_space_group": "P6_3/mcm", "spin": "none, so any magnetic order is left out", "terminating_element": null, "segregated_element": null, "method": "Periodic cells of alternating semiconductor and contact, each with two interfaces and its own orientation of the contact, which takes the strain. The learned potential PET-MAD chose each cell's endings and arrangement. Our DFT code then relaxed all but the semiconductor's middle in r²SCAN (PAW, 480 eV). A barrier joins r²SCAN's Fermi level to the bulk's HSE06 band edges through the electrostatic potential in that middle, with spin–orbit coupling in the valence edge. It is the named face's, and the interface energy is the mean of that face's and the opposite one's. The interface energy is against the bulk semiconductor and the strained contact, whose strain energy is the learned potential's, at the chemical potentials given, which are in the middle of any range that is left free, and against the pure element for any added atoms. That with no reservoir has each cell at the potentials that favour it least, of those that the two crystals allow. A relaxation has settled once its forces are under 0.12 eV/Å and the next step promises under 0.03 eV, or once they are under 0.35 eV/Å and two steps have gained under 0.03 eV.", "check_against_measurements": {"summary": "This method failed its comparison with measurements on such contacts. Against 8 published barriers of cleanly laid or reacted contacts on bare 6H-SiC, it was 0.39 eV off (root mean square), and 0.18 eV too high on average. Seven more, on oxygen-covered 3C-SiC, were 0.71 eV too low. Over all 15, the difference between two contacts was 0.51 eV off, which is worse than the 0.41 eV of predicting none, and had the right sign in only 12 of 23 pairs that differ by 0.2 eV or more. Most compounds, and interface energies, are unchecked. The calculated gaps are 0.11 to 0.14 eV under the measured ones in Hara's thesis (Kyoto University). So these values are this method's, and aren't known to be a real contact's.", "properties": {}}, "notes": ["with one cell, the barrier is that of the arrangement found, and another search could give a different one", "on this polar face the barrier is rough, as the potential's slope in the semiconductor's middle is followed in a straight line to the face", "every interface is clean and at 0 K; the search lets the outer 3 to 4 Å of each crystal mix, which for a reactive metal can take up most or all of the contact, as that may be only 11 Å thick", "the search is short and can miss the lowest arrangement, and the barriers have no image lowering or band bending", "the k-mesh is shifted to leave out the zone's centre, so states at a band's very edge aren't sampled; a negative barrier means that the Fermi level lies in the band, and its size is rough", "VASP supplied the band edges' small steps from the k-mesh to the true extrema, and the spin–orbit shift", "the search could add or remove outer atoms, so the element that meets the contact needn't be the one that usually ends this face"], "electron_barrier_eV": 0.98, "hole_barrier_eV": 2.16, "hse06_band_gap_eV": 3.14, "interface_energy_J_per_m2": 1.16, "interface_energy_with_no_reservoir_J_per_m2": 1.16, "values_are": "means over the cells", "cells_without_a_result": 0, "barrier_standard_error_eV": 0.27, "barrier_standard_error_is": "from the 0.27 eV by which such a contact's cells usually scatter", "chemical_potentials_against_the_elements_eV": {"Si": -0.36, "C": -0.36, "Sc": -0.5, "Pb": -0.83}, "cells": [{"contact_face": "(0001)", "contact_strains_percent": [-4.3, -4.3], "area_angstrom2": 57.4, "formula": "C63Pb15Sc25Si63", "electron_barrier_eV": 0.98, "hole_barrier_eV": 2.16, "interface_energy_J_per_m2": 1.16, "rough_electron_barrier_at_the_opposite_face_eV": 1.04, "k_mesh": [4, 4, 1], "largest_force_eV_per_angstrom": 0.116, "relaxation_settled": true, "thickest_mixed_layer_angstrom": 0.0, "contact_atoms": 40, "contact_atoms_over_3.6_angstrom_from_the_semiconductors": 25, "structure_from_the_learned_potential": {"lattice_angstrom": [[6.152, 5.327, 0.0], [-7.689, 2.664, 0.0], [1.494, 0.911, 38.953]], "species": ["Sc", "Sc", "Pb", "Sc", "Pb", "Pb", "Sc", "Pb", "Pb", "Sc", "Sc", "Sc", "Sc", "Si", "Si", "Si", "Si", "Si", "Si", "Si", "C", "C", "C", "C", "C", "C", "C", "Si", "Si", "Si", "Si", "Si", "Si", "Si", "C", "C", "C", "C", "C", "C", "C", "Si", "Si", "Si", "Si", "Si", "Si", "Si", "C", "C", "C", "C", "C", "C", "C", "Si", "Si", "Si", "Si", "Si", "Si", "Si", "C", "C", "C", "C", "C", "C", "C", "Si", "Si", "Si", "Si", "Si", "Si", "Si", "C", "C", "C", "C", "C", "C", "C", "Si", "Si", "Si", "Si", "Si", "Si", "Si", "C", "C", "C", "C", "C", "C", "C", "Si", "Si", "Si", "Si", "Si", "Si", "Si", "C", "C", "C", "C", "C", "C", "C", "Si", "Si", "Si", "Si", "Si", "Si", "Si", "C", "C", "C", "C", "C", "C", "C", "Si", "Si", "Si", "Si", "Si", "Si", "Si", "C", "C", "C", "C", "C", "C", "C", "Sc", "Sc", "Sc", "Sc", "Sc", "Pb", "Pb", "Pb", "Pb", "Sc", "Sc", "Pb", "Pb", "Pb", "Sc", "Sc", "Sc", "Sc", "Sc", "Pb", "Pb", "Pb", "Sc", "Sc", "Sc", "Sc", "Sc"], "cartesian_positions_angstrom": [[-1.386, 4.057, -15.649], [1.801, 4.649, -15.639], [-3.03, 6.399, -15.478], [-0.312, 7.142, -15.475], [-3.625, 2.059, -15.46], [0.604, 2.032, -15.182], [-1.398, 0.85, -13.133], [-2.864, 3.508, -12.854], [3.053, 3.767, -12.848], [1.536, 6.327, -12.575], [-1.553, 6.173, -12.565], [0.093, 3.579, -12.558], [-5.977, 3.622, -12.53], [-0.023, 0.036, -10.478], [0.005, 5.344, -10.415], [-1.552, 2.648, -10.386], [3.102, 5.324, -10.376], [1.556, 2.686, -10.344], [-4.609, 2.668, -10.337], [-3.086, 5.302, -10.337], [-1.548, 6.234, -9.823], [-0.011, 3.56, -9.802], [1.552, 6.206, -9.788], [-6.165, 3.558, -9.789], [-1.536, 0.89, -9.765], [3.088, 3.557, -9.721], [-3.073, 3.541, -9.714], [-1.543, 6.224, -7.894], [-0.004, 3.557, -7.88], [-6.155, 3.556, -7.877], [1.545, 6.214, -7.872], [-1.536, 0.889, -7.865], [3.08, 3.554, -7.841], [-3.074, 3.551, -7.838], [-0.0, 7.104, -7.279], [-0.001, 1.783, -7.265], [-1.533, 4.452, -7.262], [1.532, 4.442, -7.259], [4.621, 4.444, -7.252], [-3.075, 1.77, -7.248], [-4.62, 4.438, -7.249], [0.0, 1.78, -5.354], [1.535, 4.442, -5.351], [-4.616, 4.439, -5.347], [4.619, 4.442, -5.349], [-3.075, 1.774, -5.347], [-1.534, 4.445, -5.354], [-0.001, 7.105, -5.36], [-6.154, 3.551, -4.728], [3.076, 3.554, -4.728], [-3.074, 3.553, -4.728], [-1.535, 6.217, -4.726], [-1.536, 0.89, -4.725], [-0.0, 3.553, -4.726], [1.536, 6.217, -4.728], [-6.152, 3.552, -2.832], [3.076, 3.552, -2.832], [-3.076, 3.552, -2.832], [-1.538, 6.215, -2.832], [-1.538, 0.888, -2.832], [0.0, 3.552, -2.832], [1.538, 6.215, -2.832], [-4.614, 2.664, -2.209], [-3.076, 5.327, -2.209], [-1.538, 2.664, -2.209], [0.0, 5.327, -2.209], [0.0, 0.0, -2.209], [1.538, 2.664, -2.209], [3.076, 5.327, -2.209], [-4.614, 2.664, -0.315], [-3.076, 5.327, -0.315], [-1.538, 2.664, -0.315], [0.0, 5.327, -0.315], [0.0, 0.0, -0.315], [1.538, 2.664, -0.315], [3.076, 5.327, -0.315], [-6.152, 3.552, 0.315], [3.076, 3.552, 0.315], [-3.076, 3.552, 0.315], [-1.538, 6.215, 0.315], [-1.538, 0.888, 0.315], [0.0, 3.552, 0.315], [1.538, 6.215, 0.315], [-6.152, 3.552, 2.203], [3.076, 3.552, 2.203], [-3.076, 3.552, 2.203], [-1.538, 6.215, 2.203], [-1.538, 0.888, 2.203], [0.0, 3.552, 2.203], [1.538, 6.215, 2.203], [0.0, 1.776, 2.826], [1.538, 4.44, 2.826], [-4.614, 4.44, 2.826], [4.614, 4.44, 2.826], [-3.076, 1.776, 2.826], [-1.538, 4.44, 2.826], [0.0, 7.103, 2.826], [-0.0, 1.775, 4.722], [1.537, 4.443, 4.718], [-4.617, 4.44, 4.718], [4.617, 4.441, 4.718], [-3.079, 1.772, 4.718], [-1.538, 4.435, 4.718], [0.004, 7.101, 4.718], [-6.151, 3.546, 5.358], [3.075, 3.558, 5.349], [-3.082, 3.546, 5.349], [-1.531, 6.212, 5.349], [-1.542, 0.889, 5.358], [0.003, 3.554, 5.358], [1.538, 6.214, 5.369], [-1.526, 6.213, 7.224], [3.068, 3.56, 7.223], [-3.083, 3.537, 7.223], [-6.157, 3.536, 7.241], [0.012, 3.552, 7.241], [-1.547, 0.896, 7.241], [1.538, 6.212, 7.259], [-3.077, 5.325, 7.799], [1.553, 2.645, 7.851], [6.129, 5.319, 7.851], [-1.533, 2.683, 7.85], [0.007, 5.326, 7.898], [3.07, 5.331, 7.898], [-4.617, 2.653, 7.897], [-3.075, 5.325, 9.634], [-1.518, 2.749, 9.74], [1.605, 2.601, 9.741], [6.066, 5.297, 9.741], [-0.006, 5.275, 9.808], [-4.652, 2.693, 9.808], [3.125, 5.343, 9.809], [0.105, 3.51, 10.417], [-6.237, 3.48, 10.417], [-1.554, 0.996, 10.418], [-3.083, 3.6, 10.423], [3.124, 3.53, 10.424], [-1.576, 6.181, 10.425], [1.539, 6.213, 10.565], [0.003, 1.773, 11.917], [-0.176, 6.978, 12.081], [-3.09, 1.992, 12.08], [1.734, 4.347, 12.081], [-3.075, 5.328, 12.14], [-0.778, 4.242, 13.787], [4.405, 5.195, 13.792], [-5.161, 3.878, 13.788], [1.539, 6.218, 14.697], [0.004, 1.776, 15.291], [-3.072, 5.326, 15.376], [-1.537, 7.288, 17.095], [-2.148, 3.012, 17.096], [2.144, 3.017, 17.096], [3.351, 5.581, 17.225], [-4.974, 2.774, 17.235], [0.08, 4.959, 17.23], [-3.07, 5.326, 18.707], [-0.006, 1.77, 18.688], [-5.215, 4.082, 20.316], [-0.934, 4.092, 20.326], [4.615, 5.137, 20.327], [-0.254, 6.841, 20.312], [-3.168, 2.121, 20.321], [1.892, 4.351, 20.272], [-3.144, 5.319, 22.063], [0.049, 1.795, 21.942]]}, "structure_relaxed_in_r2scan": {"lattice_angstrom": [[6.152, 5.327, 0.0], [-7.689, 2.664, 0.0], [1.486, 0.946, 38.982]], "species": ["Sc", "Sc", "Pb", "Sc", "Pb", "Pb", "Sc", "Pb", "Pb", "Sc", "Sc", "Sc", "Sc", "Si", "Si", "Si", "Si", "Si", "Si", "Si", "C", "C", "C", "C", "C", "C", "C", "Si", "Si", "Si", "Si", "Si", "Si", "Si", "C", "C", "C", "C", "C", "C", "C", "Si", "Si", "Si", "Si", "Si", "Si", "Si", "C", "C", "C", "C", "C", "C", "C", "Si", "Si", "Si", "Si", "Si", "Si", "Si", "C", "C", "C", "C", "C", "C", "C", "Si", "Si", "Si", "Si", "Si", "Si", "Si", "C", "C", "C", "C", "C", "C", "C", "Si", "Si", "Si", "Si", "Si", "Si", "Si", "C", "C", "C", "C", "C", "C", "C", "Si", "Si", "Si", "Si", "Si", "Si", "Si", "C", "C", "C", "C", "C", "C", "C", "Si", "Si", "Si", "Si", "Si", "Si", "Si", "C", "C", "C", "C", "C", "C", "C", "Si", "Si", "Si", "Si", "Si", "Si", "Si", "C", "C", "C", "C", "C", "C", "C", "Sc", "Sc", "Sc", "Sc", "Sc", "Pb", "Pb", "Pb", "Pb", "Sc", "Sc", "Pb", "Pb", "Pb", "Sc", "Sc", "Sc", "Sc", "Sc", "Pb", "Pb", "Pb", "Sc", "Sc", "Sc", "Sc", "Sc"], "cartesian_positions_angstrom": [[-1.371, 4.008, -15.654], [1.829, 4.613, -15.629], [-3.023, 6.35, -15.554], [-0.308, 7.104, -15.52], [-3.611, 2.024, -15.51], [0.641, 1.979, -15.222], [-1.395, 0.844, -13.21], [-2.876, 3.512, -12.93], [3.047, 3.764, -12.908], [1.536, 6.351, -12.598], [-1.597, 6.182, -12.589], [0.081, 3.551, -12.535], [-5.987, 3.606, -12.502], [-0.026, 0.055, -10.474], [-0.001, 5.364, -10.42], [-1.55, 2.632, -10.409], [3.108, 5.328, -10.395], [1.54, 2.696, -10.357], [-4.617, 2.645, -10.348], [-3.083, 5.301, -10.354], [-1.55, 6.25, -9.807], [-0.019, 3.576, -9.793], [1.552, 6.202, -9.76], [-6.156, 3.569, -9.783], [-1.537, 0.89, -9.732], [3.085, 3.556, -9.724], [-3.076, 3.532, -9.723], [-1.546, 6.229, -7.893], [-0.007, 3.562, -7.884], [-6.153, 3.561, -7.878], [1.546, 6.211, -7.864], [-1.539, 0.889, -7.858], [3.079, 3.555, -7.85], [-3.075, 3.547, -7.852], [-0.001, 7.107, -7.267], [-0.0, 1.785, -7.256], [-1.537, 4.453, -7.257], [1.532, 4.44, -7.245], [4.618, 4.443, -7.239], [-3.076, 1.773, -7.234], [-4.616, 4.44, -7.242], [0.001, 1.781, -5.354], [1.534, 4.441, -5.349], [-4.616, 4.44, -5.349], [4.616, 4.441, -5.347], [-3.076, 1.775, -5.345], [-1.536, 4.446, -5.355], [-0.001, 7.105, -5.358], [-6.154, 3.552, -4.724], [3.075, 3.553, -4.721], [-3.074, 3.554, -4.723], [-1.536, 6.217, -4.722], [-1.536, 0.89, -4.72], [-0.002, 3.554, -4.722], [1.535, 6.217, -4.721], [-6.152, 3.552, -2.832], [3.076, 3.552, -2.832], [-3.076, 3.552, -2.832], [-1.538, 6.215, -2.832], [-1.538, 0.888, -2.832], [0.0, 3.552, -2.832], [1.538, 6.215, -2.832], [-4.614, 2.664, -2.209], [-3.076, 5.327, -2.209], [-1.538, 2.664, -2.209], [0.0, 5.327, -2.209], [0.0, 0.0, -2.209], [1.538, 2.664, -2.209], [3.076, 5.327, -2.209], [-4.614, 2.664, -0.315], [-3.076, 5.327, -0.315], [-1.538, 2.664, -0.315], [0.0, 5.327, -0.315], [0.0, 0.0, -0.315], [1.538, 2.664, -0.315], [3.076, 5.327, -0.315], [-6.152, 3.552, 0.315], [3.076, 3.552, 0.315], [-3.076, 3.552, 0.315], [-1.538, 6.215, 0.315], [-1.538, 0.888, 0.315], [0.0, 3.552, 0.315], [1.538, 6.215, 0.315], [-6.152, 3.552, 2.203], [3.076, 3.552, 2.203], [-3.076, 3.552, 2.203], [-1.538, 6.215, 2.203], [-1.538, 0.888, 2.203], [0.0, 3.552, 2.203], [1.538, 6.215, 2.203], [0.0, 1.776, 2.826], [1.538, 4.44, 2.826], [-4.614, 4.44, 2.826], [4.614, 4.44, 2.826], [-3.076, 1.776, 2.826], [-1.538, 4.44, 2.826], [0.0, 7.103, 2.826], [0.0, 1.776, 4.723], [1.538, 4.444, 4.719], [-4.616, 4.441, 4.72], [4.616, 4.442, 4.72], [-3.079, 1.774, 4.718], [-1.537, 4.438, 4.72], [0.004, 7.102, 4.718], [-6.15, 3.546, 5.354], [3.075, 3.559, 5.348], [-3.081, 3.548, 5.348], [-1.532, 6.214, 5.349], [-1.542, 0.891, 5.354], [0.004, 3.555, 5.354], [1.538, 6.216, 5.365], [-1.528, 6.216, 7.231], [3.072, 3.561, 7.231], [-3.08, 3.544, 7.23], [-6.155, 3.541, 7.242], [0.013, 3.555, 7.243], [-1.546, 0.898, 7.243], [1.539, 6.216, 7.262], [-3.075, 5.328, 7.813], [1.552, 2.648, 7.846], [6.131, 5.324, 7.848], [-1.53, 2.684, 7.847], [0.009, 5.33, 7.895], [3.072, 5.336, 7.895], [-4.616, 2.656, 7.894], [-3.073, 5.329, 9.661], [-1.524, 2.735, 9.737], [1.598, 2.619, 9.736], [6.089, 5.304, 9.739], [-0.011, 5.286, 9.808], [-4.641, 2.695, 9.807], [3.122, 5.337, 9.808], [0.092, 3.514, 10.402], [-6.223, 3.495, 10.403], [-1.545, 0.986, 10.409], [-3.078, 3.591, 10.414], [3.114, 3.538, 10.407], [-1.571, 6.193, 10.415], [1.542, 6.216, 10.555], [0.017, 1.779, 11.905], [-0.184, 6.962, 12.092], [-3.087, 1.982, 12.091], [1.716, 4.362, 12.098], [-3.115, 5.316, 12.184], [-0.811, 4.225, 13.79], [4.432, 5.174, 13.796], [-5.17, 3.889, 13.814], [1.544, 6.191, 14.697], [-0.004, 1.78, 15.306], [-3.076, 5.31, 15.412], [-1.527, 7.281, 17.095], [-2.158, 3.002, 17.114], [2.144, 3.012, 17.126], [3.366, 5.57, 17.235], [-4.983, 2.797, 17.22], [0.071, 4.938, 17.24], [-3.058, 5.328, 18.708], [-0.016, 1.76, 18.694], [-5.218, 4.075, 20.297], [-0.932, 4.087, 20.326], [4.614, 5.135, 20.326], [-0.252, 6.836, 20.299], [-3.169, 2.115, 20.298], [1.893, 4.335, 20.289], [-3.162, 5.307, 22.03], [0.062, 1.798, 21.924]]}}], "run_times": ["structure search with the learned potential PET-MAD (166 atoms): 627 s on 16 vCPUs (Intel Xeon).", "r²SCAN relaxation in our DFT code (166 atoms): 127 s on 16 vCPUs (AMD EPYC).", "r²SCAN single point in our DFT code (166 atoms): 385 s on 16 vCPUs (AMD EPYC)."]}